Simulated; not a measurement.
{"series": "CHCHCO* → C2H2* + CO*, on the clean faces of conductors", "what_changes": "the face", "about": "These values are gathered from the members' own records, and the series may have further members that aren't given here. A pair of members is compared in the methods that have both. The methods disagree on it if two put it in opposite orders, each by more than any stated margin, and it's otherwise too close to tell if one is within that margin. Signs are counted likewise. A percentage is null where the mean size is within the margin. Agreement between methods doesn't show that they're right.", "quantities": [{"quantity": "the reaction's energy, in eV", "methods_and_checks": ["Plane-wave PAW DFT. rev-vdW-DF2 made the structures and vibrations, from starts that learned potentials proposed, and r²SCAN+rVV10, optB88-vdW and RPBE are single points on those structures. optB88-vdW is close kin to rev-vdW-DF2, so their agreement shows little, and RPBE has no dispersion, so it binds large fragments too weakly. A star marks what is adsorbed. Each fragment is alone in its cell on a clean face, where a film that grows is crowded and rough. Energies are electronic, with no zero-point energy unless they say so. Against 9 binding energies of H, O and small molecules on Ru, Rh and Ir, derived from measurements, the mean absolute error was 0.33 eV (29% of the mean size) in rev-vdW-DF2, 0.49 (43%) in r²SCAN+rVV10, 0.33 (29%) in optB88-vdW and 0.29 (25%) in RPBE. In rev-vdW-DF2, all of them were too strong. RPBE's error is mostly that of NH₃ and two alkanes, which it binds too weakly or not at all. In rev-vdW-DF2, 7 differences between them of over 0.2 eV (0.61 on average) were 25% off, and 100% had the right sign. So rev-vdW-DF2 missed our pass mark (0.2 eV and 25%, with differences under 50% off and 85% right in sign). Trends between faces are barely tested. No measured case had a halogen, a precursor or a large ligand, or was on Mo or a compound."], "members": [{"member": "Ir(100)", "rev-vdW-DF2": -1.49, "r²SCAN+rVV10": -1.59, "optB88-vdW": -1.53, "RPBE": -1.63}, {"member": "Rh(211)", "rev-vdW-DF2": -1.02, "r²SCAN+rVV10": -1.07, "optB88-vdW": -0.97, "RPBE": -1.09}], "agreement": {"margin": 0.05, "all methods but RPBE": {"on_each_member's_sign": {"agree": 2, "disagree": 0}, "on_each_pair's_order": {"agree": 1, "disagree": 0}}, "all methods": {"on_each_member's_sign": {"agree": 2, "disagree": 0}, "on_each_pair's_order": {"agree": 1, "disagree": 0}}, "r²SCAN+rVV10 against rev-vdW-DF2": {"on_each_member's_sign": {"agree": 2, "disagree": 0}, "on_each_pair's_order": {"agree": 1, "disagree": 0}, "mean_difference": -0.075, "mean_absolute_difference_as_percent_of_the_mean_size": 6.0, "mean_absolute_difference_in_changes_between_members_as_percent_of_their_mean_size": 10.6}, "optB88-vdW against rev-vdW-DF2": {"on_each_member's_sign": {"agree": 2, "disagree": 0}, "on_each_pair's_order": {"agree": 1, "disagree": 0}, "mean_difference": 0.005, "mean_absolute_difference_as_percent_of_the_mean_size": 3.6, "mean_absolute_difference_in_changes_between_members_as_percent_of_their_mean_size": 19.1}, "RPBE against rev-vdW-DF2": {"on_each_member's_sign": {"agree": 2, "disagree": 0}, "on_each_pair's_order": {"agree": 1, "disagree": 0}, "mean_difference": -0.105, "mean_absolute_difference_as_percent_of_the_mean_size": 8.4, "mean_absolute_difference_in_changes_between_members_as_percent_of_their_mean_size": 14.9}}}, {"quantity": "the barrier, as the rise from the reactants to the highest of them, the top and the products, in eV", "methods_and_checks": ["Plane-wave PAW DFT. rev-vdW-DF2 made the structures and vibrations, from starts that learned potentials proposed, and r²SCAN+rVV10, optB88-vdW and RPBE are single points on those structures. optB88-vdW is close kin to rev-vdW-DF2, so their agreement shows little, and RPBE has no dispersion, so it binds large fragments too weakly. A star marks what is adsorbed. Each fragment is alone in its cell on a clean face, where a film that grows is crowded and rough. Energies are electronic, with no zero-point energy unless they say so. Against 15 barriers of small molecules on Ru, Rh, Ir and NiAl, derived from measurements (three are those of functionals that match molecular beams, one of them RPBE), the mean absolute error was 0.41 eV (46% of the mean size) in rev-vdW-DF2, 0.50 (55%) in r²SCAN+rVV10, 0.35 (39%) in optB88-vdW and 0.16 (18%) in RPBE. On average rev-vdW-DF2 put the 7 from the gas 0.56 eV (77%) too low, the 5 splittings on the surface 0.29 eV (31%) too low and the 3 recombinations 0.28 eV (22%) too high. In rev-vdW-DF2, 29 differences between them of over 0.2 eV (0.87 on average) were 58% off, and 86% had the right sign. So rev-vdW-DF2 missed our pass mark (0.2 eV and 25%, with differences under 50% off and 85% right in sign). RPBE met it. Trends between faces are barely tested. No measured case had a halogen, a precursor or a large ligand, or was on Mo or a silicide."], "members": [{"member": "Ir(100)", "rev-vdW-DF2": 0.05, "r²SCAN+rVV10": 0.04, "optB88-vdW": 0.07, "RPBE": 0.05}, {"member": "Rh(211)", "rev-vdW-DF2": 0.44, "r²SCAN+rVV10": 0.43, "optB88-vdW": 0.51, "RPBE": 0.49}], "agreement": {"margin": 0.05, "all methods but RPBE": {"on_each_member's_sign": {"agree": 1, "disagree": 0, "too_close_to_tell": 1}, "on_each_pair's_order": {"agree": 1, "disagree": 0}}, "all methods": {"on_each_member's_sign": {"agree": 1, "disagree": 0, "too_close_to_tell": 1}, "on_each_pair's_order": {"agree": 1, "disagree": 0}}, "r²SCAN+rVV10 against rev-vdW-DF2": {"on_each_member's_sign": {"agree": 1, "disagree": 0, "too_close_to_tell": 1}, "on_each_pair's_order": {"agree": 1, "disagree": 0}, "mean_difference": -0.01, "mean_absolute_difference_as_percent_of_the_mean_size": 4.1, "mean_absolute_difference_in_changes_between_members_as_percent_of_their_mean_size": 0.0}, "optB88-vdW against rev-vdW-DF2": {"on_each_member's_sign": {"agree": 1, "disagree": 0, "too_close_to_tell": 1}, "on_each_pair's_order": {"agree": 1, "disagree": 0}, "mean_difference": 0.045, "mean_absolute_difference_as_percent_of_the_mean_size": 18.4, "mean_absolute_difference_in_changes_between_members_as_percent_of_their_mean_size": 12.8}, "RPBE against rev-vdW-DF2": {"on_each_member's_sign": {"agree": 1, "disagree": 0, "too_close_to_tell": 1}, "on_each_pair's_order": {"agree": 1, "disagree": 0}, "mean_difference": 0.025, "mean_absolute_difference_as_percent_of_the_mean_size": 10.2, "mean_absolute_difference_in_changes_between_members_as_percent_of_their_mean_size": 12.8}}}]}